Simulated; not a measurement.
{"property": "hyperfine couplings of a paramagnetic defect, as ESR and ENDOR would see them", "host": "polar orthorhombic HfO₂", "formula": "HfO2", "defect": "C on a site of O next to Y on a site of Hf", "symbol": "C_O–Y_Hf", "charge": 0, "spin_S": "1/2", "lies_on": "site 2 of O's 2 kinds (4 Hf at a mean 2.18 Å in the crystal)", "method": "Every coupling is calculated by DFT, and not measured, in the plane-wave PAW program VASP 6.6.1 (a patched build), with the tensors as in Szász, Hornos, Marsman and Gali (Phys. Rev. B 88, 075202). Each is under its method's name: the screened hybrid HSE06; DD-PBE0, an unscreened hybrid with a share of 1/ε∞ = 0.212 of exact exchange (with ε∞ from r²SCAN in our DFT code); the meta-GGA r²SCAN; or the GGA PBEsol. With less exact exchange a trapped carrier tends to spread further. The cell has 144 sites, on r²SCAN's lattice from our DFT code, with the Γ point alone, a cutoff of 400 eV and the PAW files C, Hf_sv, O and Y_sv. The starting structure and the spin came from an earlier search over sites, shapes and spins, in r²SCAN and HSE06 in our DFT code. HSE06 relaxed it at that spin, aiming at forces under 0.05 eV/Å. Each method was then made self-consistent at that one structure and spin, from HSE06's orbitals. The contact term includes VASP's perturbative term for the core's polarisation at C and O, which VASP finds with a GGA's potential in every method. It leaves out the frozen core's polarisation at Hf and Y. No quadrupole coupling is given for Hf, as the field gradient there depends too much on the PAW file or on spin–orbit coupling. The calculation is scalar-relativistic, with no spin–orbit coupling, and so has no g shift and no orbital term. It has no vibrations either. Nuclear spins, moments and abundances are from EasySpin's table, after Stone (IAEA INDC(NDS)-0658 and 0650).", "lab_check": "For nuclei other than transition-metal guests' own, the method passed its check against 73 measured couplings of 45 centres: HSE06's median error in a coupling's size was 7%, with 65 within 30%. DD-PBE0's was 7%, r²SCAN's 10% and PBEsol's 19%. HSE06's median error in 16 measured quadrupole couplings' sizes was 8%, and 58 of 71 centres had the point group of their source's model. Signs weren't checked, and many of the measured values were read from abstracts or from others' tables. Another 8 measured centres have no finished calculation.", "known_error": "In tests in HSE06 on a few centres, the largest coupling of the atom with the most spin changed by up to 7% in a cell twice as large (5 centres, in SiC, AlN, Si₃N₄ and HfO₂), by up to 3% with a higher cutoff and finer grids (9 centres), and by under 1% when relaxed further (10). In the first two of those tests, weaker couplings changed by up to 11% and 6%. All of those were at the Γ point. For five more centres in smaller cells of InGaZnO₄, In₂O₃ and ZnO, three of them at a mean-value point, the higher cutoff and finer grids changed none by over 4%. In narrower gaps the spin reaches further, and the errors are larger: for Se⁺ in Si, in PBEsol, 512 sites on a mesh changed the nearest Si's coupling by about 20%, and a weaker one by over a factor of two. Each PAW file was tested on a few small radicals or free ions, against all-electron X2C in PySCF in the same functional, with the coupling's operator by our own code. Each isotope below has VASP's error in a for the worst test with s-like spin, and for the worst with pure p or d spin, whose a comes from polarisation alone, where there was such a test. Those errors are percentages of the all-electron HSE06 value, and a positive one lies on the side away from zero. With p or d spin, much of r²SCAN's and PBEsol's difference from HSE06 in a is this error in the core's treatment, so b and the atoms' spins compare the functionals more fairly. The field gradients weren't tested in that way. Quadrupole couplings of B, Zn, Ga, Ge and In may be somewhat off. Searching 61 defects again, with three times the random moves, found a lower state at 7 of their 183 stable charges (4%).", "definitions": "Couplings are for H = S·A·I, with the state's whole spin S, and include the sign of the isotope's magnetic moment. The isotropic part a is the contact term. The axial part b is half of the dipolar principal value of largest size, so an axial tensor has a + 2b along its axis and a − b across it. At g = 2, 28.0 MHz splits a line by 1 mT. Vzz is the electric field gradient's principal value of largest size, and η is |Vxx − Vyy|/|Vzz|. In the methods other than HSE06, b and Vzz are from the principal values whose axes lie nearest to HSE06's. An atom's spin is the net spin, in electrons, of all the space that is nearer to it than to any other atom, so a vacancy's is shared among its neighbours. The parts by angular momentum are those within its PAW sphere, which misses much of a diffuse orbital and can take in some of a neighbour's. Places are in Å from the defect's middle. They and the axes are in the Cartesian frame of the primitive cell below. A small v is a vacancy.", "notes": ["In the search for starts this host's cell held electrons even around isovalent Zr, so a weakly held electron may be partly the host's own."], "structure_in_HSE06": {"in_words": "One Y lies on a 7-fold site of Hf, with 7 O at 2.16 to 3.00 Å and 1 C at 2.59 Å. One C lies 0.54 Å from a 4-fold site of O, with 1 O at 1.44 Å, 3 Hf at 2.21 to 2.38 Å and 1 Y at 2.59 Å. Those two atoms are 2.59 Å apart.", "atoms_as_element_x_y_z_spin": ["Y 0.65 -0.76 -0.83 0.03", "C -0.65 0.76 0.83 0.66", "O -0.59 0.79 2.27 0.10", "O 1.51 -2.51 -1.75 0.00", "Hf 1.17 1.79 1.54 0.00", "Hf -1.88 -0.90 1.66 0.01", "O 2.16 0.38 0.35 0.01", "O -0.06 -1.77 1.07 0.04", "O -0.51 0.71 -2.14 0.00", "O -1.20 -1.79 -1.73 0.00", "Hf -2.04 1.62 -0.90 0.05", "O 2.25 0.34 -2.26 0.00", "O -2.56 2.64 0.88 0.04", "O -3.33 0.26 0.32 0.00", "O 0.14 3.45 0.92 0.01"]}, "spin_on_all_atoms_by_element": {"HSE06": {"C": 0.66, "Hf": 0.08, "O": 0.23, "Y": 0.03}, "DD-PBE0": {"C": 0.66, "Hf": 0.08, "O": 0.23, "Y": 0.03}, "r²SCAN": {"C": 0.66, "Hf": 0.08, "O": 0.24, "Y": 0.03}, "PBEsol": {"C": 0.6, "Hf": 0.1, "O": 0.27, "Y": 0.03}}, "isotopes": {"¹³C": {"I": "1/2", "γ/2π_MHz/T": 10.708, "natural_abundance_percent": 1.07, "tests_on_radicals": {"with s-like spin": {"all_electron_a_in_HSE06_MHz": 288, "VASP's_error_percent": {"HSE06": 1, "r²SCAN": 9, "PBEsol": 5}}, "with pure p spin": {"all_electron_a_in_HSE06_MHz": 83.2, "VASP's_error_percent": {"HSE06": 5, "r²SCAN": 40, "PBEsol": 19}}, "VASP's_error_in_b_in_HSE06_percent": 3}}, "⁸⁹Y": {"I": "1/2", "γ/2π_MHz/T": -2.095, "natural_abundance_percent": 100.0, "tests_on_radicals": {"with pure d spin": "none", "with s-like spin": {"all_electron_a_in_HSE06_MHz": -782, "VASP's_error_percent": {"HSE06": 3, "r²SCAN": 4, "PBEsol": 3}}, "VASP's_error_in_b_in_HSE06_percent": 8}}, "¹⁷⁷Hf": {"I": "7/2", "γ/2π_MHz/T": 1.728, "Q_barn": 3.37, "natural_abundance_percent": 18.6, "tests_on_radicals": {"with pure d spin": "none", "with s-like spin": {"all_electron_a_in_HSE06_MHz": 511, "VASP's_error_percent": {"HSE06": 10, "r²SCAN": 10, "PBEsol": 12}}, "VASP's_error_in_b_in_HSE06_percent": -7}}, "¹⁷O": {"I": "5/2", "γ/2π_MHz/T": -5.774, "Q_barn": -0.0256, "natural_abundance_percent": 0.038, "tests_on_radicals": {"with s-like spin": {"all_electron_a_in_HSE06_MHz": -275, "VASP's_error_percent": {"HSE06": 3, "r²SCAN": 15, "PBEsol": 6}}, "with pure p spin": {"all_electron_a_in_HSE06_MHz": -58.8, "VASP's_error_percent": {"HSE06": 5, "r²SCAN": 69, "PBEsol": 19}}, "VASP's_error_in_b_in_HSE06_percent": 2}}}, "about_the_shells": "No symmetry was imposed on the runs. The approximate point group has those of the crystal's operations that keep the nearby atoms within 0.07 Å (0.2 Å in a flexible network, if its bonds match), and the main spins and their couplings within 15%, in HSE06 or on a mesh if one was run. Spins and tensors are averaged over it, since the supercell and its k-point often have less symmetry than the defect. Where they split like nuclei by more than that, the group found is too low. A shell is the nuclei of one element that lie about as far from the defect's middle and whose principal values match within about 5% of the largest, by symmetry or by chance. Its values are their mean, and its place, neighbours and axis are those of one of them. Only the defect's own atoms, those with the most spin and the most strongly coupled are given, and none that lies nearly as close to the defect's image in the next cell. The values are for one frozen structure, whose spin can be gathered on fewer atoms than ESR finds. A real centre that hops or tunnels between like distortions shows their average, and one on another of the host's sites may differ.", "approximate_point_group": "C1", "shells": [{"nucleus": "¹³C", "count": 1, "role": "the defect's own and the one with the most spin in HSE06", "place_Å": "-0.65 0.76 0.83", "neighbours": "1 O at 1.44 Å, 3 Hf at 2.21 to 2.38 Å and 1 Y at 2.59 Å", "spin_on_each_atom": {"HSE06": 0.662, "DD-PBE0": 0.656, "r²SCAN": 0.657, "PBEsol": 0.601}, "spin_in_its_sphere_in_HSE06": {"s": 0.02, "p": 0.346}, "isotropic_a_MHz": {"HSE06": 59.8, "DD-PBE0": 56.9, "r²SCAN": 121, "PBEsol": 45.7}, "core's_part_of_a_in_HSE06_MHz": -74.1, "axial_b_MHz": {"HSE06": 64.5, "DD-PBE0": 64.1, "r²SCAN": 66.6, "PBEsol": 57.7}, "principal_values_in_HSE06_MHz": [189, -7.18, -2.18], "axis_of_b_in_HSE06": "-0.62 0.78 -0.03"}, {"nucleus": "⁸⁹Y", "count": 1, "role": "the defect's own", "place_Å": "0.65 -0.76 -0.83", "from_the_nearest_atom_with_the_most_spin_Å": 2.59, "neighbours": "7 O at 2.16 to 3.00 Å and 1 C at 2.59 Å", "spin_on_each_atom": {"HSE06": 0.026, "DD-PBE0": 0.026, "r²SCAN": 0.025, "PBEsol": 0.027}, "spin_in_its_sphere_in_HSE06": {"s": 0.002, "p": 0.016, "d": 0.021, "f": 0.005}, "isotropic_a_MHz": {"HSE06": -10.6, "DD-PBE0": -10.5, "r²SCAN": -9.99, "PBEsol": -8.39}, "axial_b_MHz": {"HSE06": -2.87, "DD-PBE0": -2.89, "r²SCAN": -2.95, "PBEsol": -2.81}, "principal_values_in_HSE06_MHz": [-16.4, -7.86, -7.67], "axis_of_b_in_HSE06": "-0.53 0.66 0.53"}, {"nucleus": "¹⁷⁷Hf", "count": 1, "place_Å": "-2.04 1.62 -0.90", "from_the_nearest_atom_with_the_most_spin_Å": 2.38, "neighbours": "6 O at 2.06 to 2.24 Å and 1 C at 2.38 Å", "spin_on_each_atom": {"HSE06": 0.053, "DD-PBE0": 0.053, "r²SCAN": 0.052, "PBEsol": 0.056}, "spin_in_its_sphere_in_HSE06": {"s": 0.002, "p": 0.004, "d": 0.039}, "isotropic_a_MHz": {"HSE06": 71.9, "DD-PBE0": 71.6, "r²SCAN": 65.5, "PBEsol": 66.6}, "axial_b_MHz": {"HSE06": 7.05, "DD-PBE0": 7.08, "r²SCAN": 6.41, "PBEsol": 6.83}, "principal_values_in_HSE06_MHz": [86.1, 65.6, 64.2], "axis_of_b_in_HSE06": "0.72 -0.19 0.67"}, {"nucleus": "¹⁷O", "count": 1, "place_Å": "-0.59 0.79 2.27", "from_the_nearest_atom_with_the_most_spin_Å": 1.44, "neighbours": "1 C at 1.44 Å and 4 Hf at 2.16 to 2.74 Å", "spin_on_each_atom": {"HSE06": 0.101, "DD-PBE0": 0.102, "r²SCAN": 0.101, "PBEsol": 0.107}, "spin_in_its_sphere_in_HSE06": {"s": 0.002, "p": 0.073}, "isotropic_a_MHz": {"HSE06": -11.4, "DD-PBE0": -10.5, "r²SCAN": -21.8, "PBEsol": -4.27}, "core's_part_of_a_in_HSE06_MHz": 13.7, "axial_b_MHz": {"HSE06": -18.0, "DD-PBE0": -18.0, "r²SCAN": -16.9, "PBEsol": -17.8}, "principal_values_in_HSE06_MHz": [-47.3, 7.6, 5.46], "axis_of_b_in_HSE06": "-0.60 0.78 0.16", "quadrupole_coupling_eQVzz/h_MHz": {"HSE06": -7.79, "DD-PBE0": -7.75, "r²SCAN": -7.81, "PBEsol": -7.22}, "η_in_HSE06": 0.11}, {"nucleus": "¹⁷O", "count": 1, "place_Å": "-0.06 -1.77 1.07", "from_the_nearest_atom_with_the_most_spin_Å": 2.62, "neighbours": "2 Hf at 1.99 to 2.11 Å and 1 Y at 2.26 Å", "spin_on_each_atom": {"HSE06": 0.037, "DD-PBE0": 0.038, "r²SCAN": 0.038, "PBEsol": 0.042}, "spin_in_its_sphere_in_HSE06": {"s": 0.002, "p": 0.025}, "isotropic_a_MHz": {"HSE06": -18.6, "DD-PBE0": -18.2, "r²SCAN": -20.7, "PBEsol": -15.3}, "core's_part_of_a_in_HSE06_MHz": 4.1, "axial_b_MHz": {"HSE06": -5.53, "DD-PBE0": -5.57, "r²SCAN": -5.81, "PBEsol": -5.88}, "principal_values_in_HSE06_MHz": [-29.7, -13.2, -13.0], "axis_of_b_in_HSE06": "-0.11 0.96 -0.24", "quadrupole_coupling_eQVzz/h_MHz": {"HSE06": 1.24, "DD-PBE0": 1.2, "r²SCAN": 1.12, "PBEsol": 1.03}, "η_in_HSE06": 0.86}, {"nucleus": "¹⁷O", "count": 1, "place_Å": "-2.56 2.64 0.88", "from_the_nearest_atom_with_the_most_spin_Å": 2.68, "neighbours": "3 Hf at 2.04 to 2.14 Å", "spin_on_each_atom": {"HSE06": 0.037, "DD-PBE0": 0.038, "r²SCAN": 0.039, "PBEsol": 0.043}, "spin_in_its_sphere_in_HSE06": {"s": 0.002, "p": 0.025}, "isotropic_a_MHz": {"HSE06": -12.3, "DD-PBE0": -11.9, "r²SCAN": -14.6, "PBEsol": -9.15}, "core's_part_of_a_in_HSE06_MHz": 4.2, "axial_b_MHz": {"HSE06": -5.5, "DD-PBE0": -5.55, "r²SCAN": -5.83, "PBEsol": -6.0}, "principal_values_in_HSE06_MHz": [-23.3, -6.81, -6.71], "axis_of_b_in_HSE06": "0.74 -0.66 0.13", "quadrupole_coupling_eQVzz/h_MHz": {"HSE06": 1.65, "DD-PBE0": 1.59, "r²SCAN": 1.48, "PBEsol": 1.22}, "η_in_HSE06": 0.29}, {"nucleus": "¹⁷⁷Hf", "count": 1, "place_Å": "1.17 1.79 1.54", "from_the_nearest_atom_with_the_most_spin_Å": 2.21, "neighbours": "6 O at 2.03 to 2.23 Å and 1 C at 2.21 Å", "spin_on_each_atom": {"HSE06": -0.002, "DD-PBE0": -0.002, "r²SCAN": -0.003, "PBEsol": 0.002}, "spin_in_its_sphere_in_HSE06": {"d": -0.004}, "isotropic_a_MHz": {"HSE06": -10.7, "DD-PBE0": -10.4, "r²SCAN": -13.4, "PBEsol": -8.56}, "axial_b_MHz": {"HSE06": 0.58, "DD-PBE0": 0.59, "r²SCAN": 0.58, "PBEsol": 0.6}, "principal_values_in_HSE06_MHz": [-11.8, -10.8, -9.57]}, {"nucleus": "¹⁷⁷Hf", "count": 1, "place_Å": "0.94 -3.42 1.57", "from_the_nearest_atom_with_the_most_spin_Å": 4.54, "neighbours": "7 O at 1.99 to 2.26 Å", "spin_on_each_atom": {"HSE06": 0.004, "DD-PBE0": 0.004, "r²SCAN": 0.005, "PBEsol": 0.005}, "spin_in_its_sphere_in_HSE06": {"d": 0.004}, "isotropic_a_MHz": {"HSE06": 10.0, "DD-PBE0": 10.2, "r²SCAN": 10.6, "PBEsol": 11.0}, "axial_b_MHz": {"HSE06": 0.88, "DD-PBE0": 0.9, "r²SCAN": 0.9, "PBEsol": 1.09}, "principal_values_in_HSE06_MHz": [11.8, 9.21, 9.05], "axis_of_b_in_HSE06": "-0.66 0.73 -0.19"}], "agreement_between_methods": {"about": "Each is against HSE06. The overlap is 1 − Σ|s − s′|/Σ(|s| + |s′|) over all atoms, and is 1 where their spins are the same. The counts and the mean are over the shells above that have a principal value of 5 MHz or more in HSE06, and the mean is of the changes' sizes, in the principal value whose axis lies nearest to that of HSE06's largest. DD-PBE0 has nearly HSE06's share of exact exchange in this host, so their agreement is little test.", "DD-PBE0": {"overlap_of_the_atoms'_spins": 0.99, "shells_with_the_same_sign_of_a": "8 of 8", "same_strongest_shell": true, "mean_change_in_the_largest_principal_value_percent": 2}, "r²SCAN": {"overlap_of_the_atoms'_spins": 0.99, "shells_with_the_same_sign_of_a": "8 of 8", "same_strongest_shell": true, "mean_change_in_the_largest_principal_value_percent": 14}, "PBEsol": {"overlap_of_the_atoms'_spins": 0.94, "shells_with_the_same_sign_of_a": "8 of 8", "same_strongest_shell": true, "mean_change_in_the_largest_principal_value_percent": 13}}, "host_crystal": {"space_group": "Pca2_1", "primitive_cell_Å": ["0.0000 5.0301 0.0000", "0.0000 0.0000 5.0588", "5.2461 0.0000 0.0000"], "supercell_matrix": [[-2, 1, -1], [1, -2, -1], [-1, -2, 1]], "nearest_image_Å": 12.4}, "run_times": ["a rough start in PBEsol or PBEsol+U, an HSE06 relaxation, and the couplings in HSE06 and then in the three other methods, in VASP (144 atoms): 6,734 s on 16 vCPUs (AMD EPYC)."]}